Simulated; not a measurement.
{"formula": "Sc3Sb2Se", "space_group": "Immm", "property": "orbital make-up of the electronic states", "method": {"name": "r²SCAN, with Löwdin's projections of the states", "program": "our DFT code", "known_error": "In our tests on 61 crystals, our DFT code and VASP agreed within 0.05 eV on a centre and 1 point on a share nine times in ten, but another choice of orbitals often changes a share by 10 to 60% of itself, and typically moves a centre by 0.1 eV, or by 0.3 for an early metal's d and 0.7 for a metal's p."}, "notes": ["Our DFT code projects the states on free atoms' orbitals, made orthogonal by Löwdin's method, and our own script averages over energy, so counts and shares are approximate.", "A shell's centre is the mean energy of the middle 80% of its filled states, over all its element's atoms, and its marks are the means around their 10% and 90% points. Its count includes its share of the bonds, so a formally empty shell has one too.", "Energies are from the Fermi level, and states are counted down to −17 eV. A shell may have gaps between its marks, so its centre is a mean and needn't be a level. Weight in a distant band can pull a mark far out, and the centre too.", "Densities of states are of both spins, and are converged to about 5%, except beside narrow peaks and in dips. Those at the Fermi level are averaged over about 0.1 eV, so beside a steep edge they take in its tail.", "The rest of the states lies in shells that aren't named, such as most elements' outer s, or in no orbital, as between the atoms. Most metals' empty p shells aren't projected on, so their neighbours' counts and shares take in part of that weight.", "The d shell of Sc is wide enough to take in part of the neighbours' states, so its weight in the filled states and at the Fermi level can be too high.", "These states are calculated without spin–orbit coupling, which would split Sb 5p and Se 4p."], "values": {"filled_shells": {"Sc 3d": {"electrons_per_atom": 1.8, "centre_eV": -2.89, "lower_mark_eV": -7.1, "upper_mark_eV": -0.5}, "Sb 5s": {"electrons_per_atom": 1.6, "centre_eV": -9.98, "lower_mark_eV": -10.7, "upper_mark_eV": -8.6}, "Sb 5p": {"electrons_per_atom": 4.0, "centre_eV": -3.04, "lower_mark_eV": -5.0, "upper_mark_eV": -1.8}, "Se 4p": {"electrons_per_atom": 4.8, "centre_eV": -4.82, "lower_mark_eV": -5.7, "upper_mark_eV": -3.2}}, "states_at_the_fermi_level_per_eV_per_atom": 0.37, "mean_states_per_eV_per_atom_in_ranges_from_the_fermi_level": {"−1.5 to 0 eV": 0.17, "−0.3 to 0 eV": 0.28, "0 to 0.3 eV": 0.46, "0 to 1.5 eV": 1.2}, "shares_at_the_fermi_level_percent": {"Sc 3d": 84, "Sb 5p": 8, "Se 4p": 2, "the rest": 6}, "states_at_the_fermi_level_per_eV_per_atom_of_its_element": {"Sc 3d": 0.62, "Sb 5s": 0.003, "Sb 5p": 0.084, "Se 4p": 0.043}}, "structure": {"cell": {"a": 4.049, "b": 5.772, "c": 12.207}, "sites": [["Sc", "2a", 0, 0, 0], ["Sc", "4i", 0, 0, 0.3406], ["Sb", "4j", 0.5, 0, 0.1691], ["Se", "2d", 0.5, 0, 0.5]], "relaxed_in": "r²SCAN", "starting_structure": "a calculated one from the Alexandria database"}, "ground_state": {"method": "r²SCAN", "program": "our DFT code", "energy_above_hull_meV_per_atom": 20, "magnetic_order": "none"}, "notes_on_the_results": {"notes": ["Within 1.5 eV of the Fermi level the density of states, per eV and atom and averaged over about 0.1 eV, is highest (2.68) at the upper end of that range. Within 1.5 eV of the Fermi level it is lowest (0.099) at −1.05 eV."]}, "run_times": {"this_property": ["Our DFT code, r²SCAN single point with density of states (6 atoms, 9×9×9 k-mesh, 17×17×17 k-mesh for the density of states): 20 s on 16 vCPUs (AMD EPYC)."]}}